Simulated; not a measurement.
{"formula": "TbCo5P3", "space_group": "Pnma", "property": "altermagnetism and spin splitting", "method": {"name": "r²SCAN", "program": "our DFT code", "known_error": "Its classing of a given order agreed with a second analysis for all 137 antiferromagnets in our tests, so it is as sure as the calculated order and structure."}, "notes": ["The class leaves out the moments of the 4f electrons that are held in the core, and so holds only while those have no order of their own.", "The remaining notes are on the crystal's structure and ground state.", "Tb is calculated as trivalent, with its 4f electrons held in the core, so their moment and levels are left out. Its PAW file is pslibrary's, regenerated with an added f projector that was set by agreement with VASP.", "r²SCAN can give a metal moments that are too large, or that the real one lacks, and can choose the wrong order."], "caution": "The crystal's structure or ground state is in some doubt; see the notes after the results.", "values": {"is_altermagnet_without_4f_moments": false, "largest_spin_moment_within_a_sphere_without_4f_moments_μB": 1.42, "best_other_order_less_best_altermagnet_meV_per_magnetic_atom": -1.0}, "structure": {"cell": {"a": 11.661, "b": 3.657, "c": 10.197}, "sites": [["Tb", "4c", 0.2018, 0.25, 0.082], ["Co", "4c", 0.1755, 0.25, 0.7794], ["Co", "4c", 0.1973, 0.25, 0.3829], ["Co", "4c", 0.4328, 0.25, 0.9676], ["Co", "4c", 0.4881, 0.25, 0.5934], ["Co", "4c", 0.4919, 0.25, 0.2123], ["P", "4c", 0.1126, 0.25, 0.581], ["P", "4c", 0.3674, 0.25, 0.7722], ["P", "4c", 0.3921, 0.25, 0.3967]], "relaxed_in": "r²SCAN", "starting_structure": "a calculated one from the Materials Project"}, "ground_state": {"method": "r²SCAN", "program": "our DFT code", "energy_above_hull_meV_per_atom": 0, "magnetic_order_without_4f_moments": "antiferromagnetic", "kind_of_order_is_decided_in_this_method": false}, "notes_on_the_results": {"notes": ["In the calculated order, spins are parallel out to 2.54 Å, and opposed in all of the Co4–Co4 pairs at 2.66 Å and in none of the Co4–Co5 pairs at 2.71 Å. That leaves out the Co atoms with smaller moments. An element's sites are numbered as they come in the structure. The real crystal's pattern can be another.", "It isn't an altermagnet, since an inversion takes one spin's atoms to the other's, which makes the two spins' bands the same at every k-point. Of the orders that were searched, the best altermagnet lies within 4 meV per magnetic atom of it, which is too close to rank. That compares the best order of each sort on the structure and k-points of the search's rougher runs, and so leaves out what each gains by relaxing.", "The remaining notes are on the crystal's structure and ground state.", "The magnetic order is undecided, since the lowest states are too close to rank with confidence."]}}